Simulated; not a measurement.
{"capacitor": "A film of polar (Pca2₁) Hf₀.₅Zr₀.₅O₂ (111), 6 cation planes thick, at the polar bulk's lattice, between Co(0001) electrodes", "model": "It's a periodic stack at 0 K, which starts as one domain with abrupt, coherent interfaces, though the search may move their outermost anions. One slab of the electrode joins the film's top to the next image's bottom, which shorts the capacitor. The cell's area is 45.3 Å², each plane has 4 of the film's cations, and the electrodes are strained onto it. The alloy is one ordered arrangement, with the same composition in every layer, so its gap can differ from a random alloy's. Unless a change is named, the film starts stoichiometric, with each face ending in a whole plane of O, one for each outermost cation. Its polar axis is at about 55° to its normal. Polarisation is counted from the cubic fluorite's, with every O kept between its two planes of cations.", "method": "Plane-wave PAW DFT in VASP 6.6.1 at 520 eV, with 4 irreducible k-points, Gaussian smearing of 0.15 eV and collinear spin. For each face the learned potential PET-MAD proposed structures, from a basin-hopping search of the registry and the outermost atoms' places, at one orientation of the electrode. Where it found several low ones, they were ranked by three DFT steps each, in a film of 4 cation planes whose middle was held as in the bulk. The whole stack's atoms and its third cell vector were then relaxed in r²SCAN+rVV10, with PET-MAD proposing the steps. Every other method is a single point on that structure. A barrier is the distance from the Fermi level to the film's band edge, extrapolated to its outermost cations along the straight line of the electrostatic potential at its middle's atoms, whose slope is the field. In a polar (001) fluorite that line is fitted with a tail from each face, which falls to 31% a plane, so its field is the one that the middle would have without the faces' distortions. r²SCAN+rVV10's edges are those of a crystal that repeats the film's middle, on a Γ-centred mesh and without spin–orbit coupling. Each other method's edges are those, moved by its difference from r²SCAN+rVV10 in the bulk. r²SCAN+rVV10, PBEsol, LDA and RPBE, whose gaps are too small, are each self-consistent in the whole stack. The values with HSE06's edges keep r²SCAN+rVV10's potential and Fermi level in the stack. The polarisation is the Berry phase of the crystal that repeats the middle, and the displacement field adds the electrons' response to the film's field, by PBEsol's optical permittivity. A layer's offset is null where it lacks a fifth or more of the bulk's anions. A contact is a pair within 1.2 times the sum of its covalent radii, and isn't a bond where anions lie between two metals.", "known_errors": "These ideal interfaces miss our marks against measured ones, which are rough, oxidised and full of defects. Our 52 barriers with HSE06's edges are a mean of 0.6 eV (28%) off, counting three that we couldn't calculate as wholly wrong, and their changes between electrodes 0.47 eV (94%), with 71% of signs right. In GaN the Fermi level always came out too near the valence band, by up to 1.2 eV. In our own tests, HSE06 in the whole stack differed from its edges alone by a mean of 0.15 eV, and by up to 0.7 (25%). An electrode twice as thick moved two stacks' barriers by up to 0.07 eV (3%), and Quantum ESPRESSO matched VASP's PBEsol barriers to a mean of 0.01 eV (under 1%). The barriers' changes on switching also miss our mark. Eight are a mean of 0.7 eV (130%) from measured ones, which is worse than guessing no change. SrRuO₃'s screening length on BaTiO₃ is 2.1 and 3.4 times two measured ones. An electrode twice as thick moved two stacks' changes by 0.05 eV (14 and 10%). Faces of nearly the same energy can have very different barriers, and the search can miss a lower one. Between HfO₂, Hf₀.₅Zr₀.₅O₂ and ZrO₂ on one electrode, beyond the usual shift between those films, 30% of the barriers differed by over 0.25 eV (14% of their mean), and the worst by 2.5 eV, which can reverse the change on switching. So such a difference may come from the face that was found, and not from the film or electrode.", "numerical_checks": "The relaxation took 8 DFT points, and left a largest force of 0.018 eV/Å. A finer k-mesh moves PBEsol's barriers by up to 0.010 eV (0.2% of its gap), and the voltage across the film from -0.009 to -0.016 V.", "the_film's_bulk": {"lattice": "stress-free", "atoms_in_its_cell": 12, "that_cell's_r²SCAN+rVV10_edges_A": [5.245, 5.035, 5.057], "angles_deg": [90.0, 90.0, 90.0], "gaps_eV": {"r²SCAN+rVV10": 4.59, "PBEsol": 4.03, "LDA": 3.97, "RPBE": 4.14, "TASK": 5.33, "HSE06": 5.75}, "the_polar_phase's_r²SCAN+rVV10_polarisation_across_the_film_uC_per_cm2": 31.9, "its_PBEsol_optical_permittivity": 5.31}, "the_electrodes": {"crystal": "hcp Co", "face": "Co(0001)", "r²SCAN+rVV10_bulk_a_b_c_A": [2.466, 2.466, 4.002], "principal_strains_to_fit_the_film_percent": [-1.0, -3.5], "atomic_planes": 6, "atoms_in_its_first_plane": {"Co": 9}}, "on_switching": {"about": "The downward state is the upward one inverted. Each polarity has its own lowest interfaces, so these include any change in their bonding or registry, which a real electrode may not follow. The effective screening length is ε₀ times the barrier's change over the displacement field's, and is negative where that bonding outweighs the imperfect screening.", "either_electrode": {"electron_barrier_with_the_polarisation_pointing_away_less_towards_it_eV": {"r²SCAN+rVV10": 0.01, "PBEsol": 0.01, "LDA": 0.02, "RPBE": 0.01, "the_methods_agree_in_sign": "too close to tell", "PBEsol_on_a_finer_k-mesh": 0.02}, "r²SCAN+rVV10_effective_screening_length_A": 0.002}}, "polarised_upwards": {"outcome": "It stays polar, with 99% of the bulk's polarisation across its middle.", "between_the_outermost_cation_planes_A": 14.74, "barriers_at_the_bottom_and_top_eV": {"HSE06's edges on r²SCAN+rVV10's line-up": {"for_electrons": [1.97, 1.96], "for_holes": [3.78, 3.79]}, "r²SCAN+rVV10": {"for_electrons": [1.55, 1.54], "for_holes": [3.04, 3.06]}, "PBEsol": {"for_electrons": [1.38, 1.37], "for_holes": [2.64, 2.65]}, "LDA": {"for_electrons": [1.36, 1.34], "for_holes": [2.61, 2.63]}, "RPBE": {"for_electrons": [1.45, 1.44], "for_holes": [2.69, 2.7]}, "PBEsol_on_a_finer_k-mesh": {"for_electrons": [1.39, 1.38], "for_holes": [2.63, 2.65]}}, "upward_field_in_the_film_MV_per_cm": {"r²SCAN+rVV10": -0.1, "PBEsol": -0.1, "LDA": -0.1, "RPBE": -0.1}, "r²SCAN+rVV10_in_the_middle": {"upward_polarisation_of_its_structure_at_no_field_uC_per_cm2": 31.5, "upward_displacement_field_uC_per_cm2": 31.5, "strain_across_the_film_percent": 0.0}, "r²SCAN+rVV10_cation_planes_from_the_bottom": {"height_A": [0.0, 2.95, 5.9, 8.85, 11.8, 14.74], "cations'_offset_above_their_layer's_anions_A": [0.15, 0.16, 0.17, 0.17, 0.17, 0.19], "that_offset_in_the_bulk_A": [0.17, 0.17, 0.17, 0.17, 0.17, 0.17], "states_at_the_Fermi_level_per_eV_and_cation": [0.038, 0.0023, 0.00013, 0.00021, 0.0036, 0.076], "cations'_mean_Bader_charge_e": [2.57, 2.67, 2.67, 2.67, 2.67, 2.52]}, "r²SCAN+rVV10_interfaces": {"bottom": {"outermost_cations_to_the_electrode's_first_plane_A": 2.77, "that_plane's_buckling_A": 0.4, "outermost_non-metals'_heights_beyond_those_cations_A": {"O": [0.53, 0.76, 0.82, 1.27]}, "contacts_from_the_film_to_the_electrode": [{"pair": "O–Co", "per_nm2": 13.3, "shortest_and_mean_A": [1.98, 2.08]}, {"pair": "Zr–Co", "per_nm2": 17.7, "shortest_and_mean_A": [2.89, 3.19]}, {"pair": "Hf–Co", "per_nm2": 13.3, "shortest_and_mean_A": [2.92, 3.2]}], "Bader_charge_of_the_electrode's_nearer_half_e_per_nm2": 1.58, "outermost_non-metals'_mean_Bader_charges_e": {"O": -1.28}, "mean_moment_in_the_electrode's_first_plane_muB": 1.8, "search": "PET-MAD relaxed 192 structures, and DFT tried 4. In J/m² over the chosen one they had 0.04, 0.05, 0.00, 0.43 in r²SCAN+rVV10, roughly, and -0.17, -0.14, 0.00, 0.23 on PET-MAD."}, "top": {"outermost_cations_to_the_electrode's_first_plane_A": 2.68, "that_plane's_buckling_A": 0.41, "outermost_non-metals'_heights_beyond_those_cations_A": {"O": [-0.16, 0.45, 0.9, 0.93]}, "contacts_from_the_film_to_the_electrode": [{"pair": "O–Co", "per_nm2": 11.0, "shortest_and_mean_A": [2.01, 2.08]}, {"pair": "Hf–Co", "per_nm2": 13.3, "shortest_and_mean_A": [2.84, 3.09]}, {"pair": "Zr–Co", "per_nm2": 15.5, "shortest_and_mean_A": [2.94, 3.09]}], "Bader_charge_of_the_electrode's_nearer_half_e_per_nm2": -0.3, "outermost_non-metals'_mean_Bader_charges_e": {"O": -1.31}, "mean_moment_in_the_electrode's_first_plane_muB": 1.77, "search": "PET-MAD relaxed 192 structures, and DFT tried 4. In J/m² over the chosen one they had 0.00, 0.06, 0.04, 0.04 in r²SCAN+rVV10, roughly, and 0.00, 0.01, 0.01, 0.01 on PET-MAD."}}, "r²SCAN+rVV10_structure": {"formula": "O48Hf12Zr12Co54", "cell_A": [[-3.486, 6.227, 0.0], [-7.27, 0.0, 0.0], [0.96, 0.38, 30.302]], "only_these_atoms_are_printed": "those from 0.7 Å inside the outermost cations' planes to 3.7 Å outside", "atoms_x_y_z_A": "Co -10.13 5.59 -2.93; Co -8.90 3.56 -2.92; Co -7.69 5.62 -2.84; Co -2.94 1.45 -2.83; Co -6.50 3.51 -2.76; Co -7.82 1.43 -2.73; Co -5.28 5.58 -2.70; Co -4.04 3.54 -2.70; Co -5.35 1.44 -2.53; O -7.76 4.36 -1.27; O -1.04 1.59 -0.82; O -3.25 4.22 -0.76; O -5.55 1.22 -0.53; O -5.43 5.33 -0.26; Hf -10.73 6.22 -0.14; Zr -3.76 0.02 -0.05; Zr -5.09 3.21 0.02; Hf -8.86 3.25 0.17; O -3.35 2.01 0.55; O -4.97 5.49 14.08; O -8.55 3.51 14.58; Hf -6.63 4.30 14.63; Zr -3.15 4.35 14.71; Zr -0.98 1.32 14.76; Hf -4.79 1.39 14.87; O -6.52 0.15 15.20; O -4.90 3.48 15.64; O -2.81 1.48 15.67; Co -6.82 0.42 17.17; Co -2.05 0.42 17.34; Co -5.57 2.54 17.36; Co -4.32 4.56 17.41; Co -3.09 2.51 17.44; Co -6.81 4.63 17.50; Co -7.92 2.53 17.52; Co -9.14 4.57 17.53; Co -4.43 0.43 17.58"}}, "run_times": ["r²SCAN+rVV10 relaxation of the film's bulk crystal in VASP (12 atoms): 830 s on 32 vCPUs (AMD EPYC).", "r²SCAN+rVV10, PBEsol, LDA, RPBE, TASK band edges of the film's bulk crystal in VASP (12 atoms): 117 s on 32 vCPUs (AMD EPYC).", "HSE06 band edges of the film's bulk crystal in VASP (12 atoms): 3,415 s on 32 vCPUs (AMD EPYC).", "r²SCAN+rVV10 Berry phases and PBEsol optical permittivity of the film's bulk crystal in VASP (12 atoms): 938 s on 32 vCPUs (AMD EPYC).", "r²SCAN+rVV10 relaxation of an electrode's bulk crystal in VASP (2 atoms): 324 s on 16 vCPUs (AMD EPYC).", "search for an interface's structure with the learned potential PET-MAD, 2 runs (90 atoms): 324 to 528 s each on 32 vCPUs (AMD EPYC, Intel Xeon).", "first relaxation of a capacitor with the learned potential PET-MAD, 8 runs (102 to 126 atoms): 16 to 24 s each on 8 vCPUs (AMD EPYC).", "r²SCAN+rVV10 relaxation of a capacitor in VASP, with steps from PET-MAD, 8 runs (102 to 126 atoms): 4,213 to 13,918 s each on 32 vCPUs (AMD EPYC, Intel Xeon).", "r²SCAN+rVV10 single point of a capacitor in VASP, with Bader charges by critic2 (126 atoms): 5,293 s on 32 vCPUs (AMD EPYC).", "PBEsol, LDA, RPBE single points of a capacitor in VASP (126 atoms): 4,924 s on 32 vCPUs (AMD EPYC).", "PBEsol single point of a capacitor in VASP (126 atoms): 4,710 s on 32 vCPUs (AMD EPYC).", "single points of a capacitor in VASP, with no result: 3,028 s on 32 vCPUs (AMD EPYC).", "r²SCAN+rVV10 band edges and Berry phase of a crystal that repeats the film's middle in VASP (12 atoms): 104 s on 32 vCPUs (AMD EPYC)."]}